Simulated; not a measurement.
{"material": "amorphous Mg₀.₆Sc₀.₄O₁.₂ on monolayer MoTe₂", "family": "amorphous insulators on monolayer channels", "design": {"channel": "MoTe2", "host": "Mg", "guest": "Sc", "share": 0.4, "nitrogen": 0}, "what": "one cell of amorphous Mg₀.₆Sc₀.₄O₁.₂", "formula": "Mg33Sc22O66", "method": "Quenched from the melt with the learned potential PET-MAD, which also gave the vibrations, and relaxed with its cell in r²SCAN (our DFT code). The gap with vibrations is from one snapshot, so its difference from the gap at rest is noisy. A gap is at Γ. It passes over one filled level for every 20 anions, and up to as many empty ones that are spread over fewer than ten atoms. The optical permittivity is from r²SCAN in VASP.", "check_against_measurements": {"summary": "This method failed its check, against 20 barriers for holes by photoemission on MoS₂ and WS₂ of one or more layers. A change of insulator was 1.31 eV off (root mean square), where 0.5 was allowed and predicting no change gives 1.28. The values were 1.0 eV off, and the worst, one each of TiO₂ and ZnO, 2.5 eV. Three changes of channel on silica were 0.95 eV off, against 0.57. Six conduction edges by internal photoemission were from 0.4 eV too low to 1.4 eV too high. These figures are from before hydrogen was tethered to the anions in the melt. The channel's gap, which the barrier for electrons subtracts, is unchecked, as are the density, the permittivity and the bonds.", "properties": {}}, "caveats": ["By our own rule, a cell is partly crystallised if its cations' strongest Bragg peak is over half a perfect crystal's. Glassy ones have 0.15 to 0.4 of it, and some lie between.", "The hybrid's gaps of these glasses can miss those of real films by about 2 eV either way. Silica's is 9.9 eV against a measured 8.9 (Afanas'ev and Stesmans, 2000)."], "quench_ps": 13.8, "partly_crystallised": false, "density_g_cm3": 3.247, "optical_permittivity_zz": 3.436, "gap_ev": {"r2scan": 3.963, "hse06": 4.938, "dielectric_dependent_pbe0": 6.051, "dielectric_dependent_pbe0_with_vibrations": 5.923}, "cations": {"Mg": {"anions_around": 4.606, "median_bond_angstrom": 2.014}, "Sc": {"anions_around": 5.909, "median_bond_angstrom": 2.116}}, "largest_force_left_ev_angstrom": 0.03, "structure_from_learned_potential": {"lattice_angstrom": [[11.322, 0.0, 0.0], [0.0, 11.322, 0.0], [0.0, 0.0, 11.322]], "sites_fractional": [["O", 0.0832, 0.9509, 0.7749], ["Sc", 0.2933, 0.228, 0.8161], ["O", 0.8931, 0.0971, 0.7091], ["Sc", 0.8468, 0.2329, 0.502], ["Sc", 0.1319, 0.7732, 0.7238], ["Mg", 0.4756, 0.9841, 0.6894], ["Mg", 0.9058, 0.9133, 0.7616], ["O", 0.2769, 0.347, 0.2133], ["O", 0.3013, 0.177, 0.3893], ["O", 0.602, 0.3886, 0.7851], ["Mg", 0.2572, 0.3978, 0.0475], ["Mg", 0.6127, 0.7867, 0.2245], ["Sc", 0.6895, 0.5963, 0.4039], ["Sc", 0.886, 0.7263, 0.5521], ["O", 0.2451, 0.6319, 0.7136], ["O", 0.4345, 0.0189, 0.5242], ["Mg", 0.867, 0.1312, 0.8777], ["O", 0.0208, 0.3522, 0.2273], ["Mg", 0.7222, 0.5773, 0.0925], ["Sc", 0.0639, 0.085, 0.6486], ["O", 0.2515, 0.8146, 0.101], ["Mg", 0.7477, 0.4418, 0.6836], ["Mg", 0.8905, 0.993, 0.087], ["Sc", 0.6575, 0.0041, 0.9175], ["Mg", 0.4642, 0.1673, 0.0583], ["O", 0.2624, 0.0821, 0.931], ["Mg", 0.1615, 0.2509, 0.4761], ["Sc", 0.691, 0.0748, 0.2432], ["O", 0.8902, 0.8426, 0.4087], ["O", 0.6814, 0.2265, 0.5956], ["Sc", 0.6665, 0.75, 0.6908], ["O", 0.8746, 0.5581, 0.433], ["Mg", 0.0992, 0.0703, 0.9051], ["O", 0.6154, 0.7155, 0.0642], ["O", 0.5101, 0.8206, 0.6377], ["O", 0.225, 0.1485, 0.6061], ["O", 0.8414, 0.9585, 0.9153], ["Mg", 0.2024, 0.928, 0.2309], ["O", 0.4306, 0.1593, 0.7278], ["O", 0.3153, 0.9001, 0.3659], ["O", 0.1071, 0.6859, 0.8955], ["O", 0.8574, 0.641, 0.98], ["Mg", 0.7291, 0.8932, 0.4495], ["Mg", 0.1975, 0.5176, 0.8318], ["Mg", 0.1394, 0.8068, 0.4546], ["Mg", 0.2593, 0.9922, 0.5162], ["O", 0.8097, 0.4293, 0.1378], ["Sc", 0.4638, 0.4533, 0.9066], ["O", 0.0859, 0.9597, 0.5139], ["O", 0.5421, 0.191, 0.3457], ["O", 0.5083, 0.6099, 0.7855], ["O", 0.0504, 0.502, 0.7234], ["Mg", 0.9858, 0.4475, 0.0758], ["O", 0.6337, 0.4789, 0.5483], ["Mg", 0.4024, 0.3126, 0.3348], ["Mg", 0.924, 0.7467, 0.2687], ["Sc", 0.9686, 0.0121, 0.3817], ["O", 0.792, 0.6113, 0.695], ["O", 0.2585, 0.5901, 0.3464], ["O", 0.6015, 0.4473, 0.0356], ["O", 0.3843, 0.2971, 0.9698], ["O", 0.3244, 0.5452, 0.9753], ["O", 0.1033, 0.0725, 0.2449], ["Mg", 0.9892, 0.4873, 0.5512], ["Mg", 0.8835, 0.4352, 0.2994], ["O", 0.521, 0.7024, 0.348], ["O", 0.7011, 0.7282, 0.506], ["O", 0.1025, 0.2058, 0.7916], ["O", 0.959, 0.7544, 0.7229], ["O", 0.7869, 0.877, 0.6337], ["O", 0.9764, 0.1314, 0.0117], ["Sc", 0.0009, 0.3513, 0.7892], ["O", 0.3417, 0.4034, 0.7628], ["O", 0.538, 0.4373, 0.3118], ["O", 0.7085, 0.1899, 0.8957], ["Mg", 0.9895, 0.1898, 0.1772], ["Mg", 0.1524, 0.4535, 0.2912], ["O", 0.0927, 0.8082, 0.2935], ["O", 0.9237, 0.8277, 0.1113], ["Mg", 0.2391, 0.1744, 0.2275], ["O", 0.7551, 0.6676, 0.2482], ["O", 0.0687, 0.5861, 0.1597], ["O", 0.3612, 0.0617, 0.169], ["O", 0.6633, 0.8189, 0.8588], ["Sc", 0.9221, 0.6034, 0.8156], ["Mg", 0.4277, 0.5644, 0.3639], ["Mg", 0.7498, 0.0478, 0.6271], ["O", 0.4338, 0.3476, 0.5166], ["Sc", 0.6062, 0.3234, 0.46], ["Mg", 0.3877, 0.7228, 0.7124], ["Mg", 0.1946, 0.6921, 0.2233], ["Mg", 0.016, 0.7053, 0.0398], ["O", 0.4961, 0.0255, 0.9654], ["O", 0.8543, 0.4201, 0.857], ["O", 0.0083, 0.1731, 0.4756], ["Sc", 0.4314, 0.8012, 0.475], ["Mg", 0.5279, 0.7285, 0.9179], ["O", 0.4045, 0.6074, 0.5393], ["O", 0.628, 0.0333, 0.7432], ["Mg", 0.7149, 0.3606, 0.9352], ["O", 0.1062, 0.4075, 0.9485], ["O", 0.7636, 0.3244, 0.3633], ["Sc", 0.4403, 0.041, 0.3426], ["Sc", 0.3463, 0.9499, 0.0005], ["O", 0.3742, 0.81, 0.8786], ["Mg", 0.2654, 0.7065, 0.9666], ["Sc", 0.4764, 0.479, 0.6467], ["O", 0.8661, 0.0837, 0.235], ["O", 0.5973, 0.9372, 0.3288], ["Sc", 0.2227, 0.5737, 0.5395], ["Sc", 0.6505, 0.3558, 0.192], ["O", 0.0714, 0.6713, 0.5379], ["O", 0.6229, 0.1989, 0.129], ["Mg", 0.3857, 0.187, 0.5589], ["Sc", 0.7707, 0.8008, 0.0089], ["Sc", 0.5982, 0.2112, 0.7523], ["O", 0.7065, 0.95, 0.1047], ["O", 0.1368, 0.4236, 0.4739], ["O", 0.8949, 0.3574, 0.6206], ["O", 0.7928, 0.06, 0.4571], ["O", 0.2717, 0.8208, 0.5847]]}, "structure_after_r2scan": {"lattice_angstrom": [[11.596, 0.33, -0.194], [0.33, 11.276, -0.164], [-0.194, -0.164, 11.148]], "sites_fractional": [["O", 0.0825, 0.9497, 0.7703], ["Sc", 0.2936, 0.2263, 0.8122], ["O", 0.8982, 0.1035, 0.7038], ["Sc", 0.8463, 0.2392, 0.4927], ["Sc", 0.1222, 0.7675, 0.726], ["Mg", 0.4813, 0.9825, 0.7001], ["Mg", 0.9122, 0.9193, 0.7549], ["O", 0.2606, 0.3406, 0.2163], ["O", 0.3014, 0.1704, 0.3905], ["O", 0.5929, 0.3857, 0.786], ["Mg", 0.2488, 0.3944, 0.0505], ["Mg", 0.6027, 0.757, 0.2419], ["Sc", 0.6887, 0.5833, 0.4324], ["Sc", 0.896, 0.7308, 0.535], ["O", 0.2415, 0.6303, 0.7181], ["O", 0.4403, 0.0057, 0.5284], ["Mg", 0.8643, 0.1334, 0.8734], ["O", 0.0071, 0.368, 0.2337], ["Mg", 0.7233, 0.5714, 0.0781], ["Sc", 0.0661, 0.0873, 0.6451], ["O", 0.2674, 0.8156, 0.1038], ["Mg", 0.7407, 0.434, 0.6875], ["Mg", 0.896, 0.0014, 0.0809], ["Sc", 0.6624, 0.0114, 0.9159], ["Mg", 0.4666, 0.1684, 0.0609], ["O", 0.264, 0.0816, 0.9302], ["Mg", 0.1598, 0.2454, 0.4723], ["Sc", 0.6959, 0.0845, 0.2441], ["O", 0.8984, 0.8394, 0.3909], ["O", 0.6901, 0.2327, 0.5982], ["Sc", 0.6832, 0.7789, 0.6815], ["O", 0.8779, 0.5634, 0.4435], ["Mg", 0.1035, 0.0756, 0.9031], ["O", 0.6321, 0.7261, 0.0718], ["O", 0.5128, 0.81, 0.6551], ["O", 0.2283, 0.1468, 0.609], ["O", 0.8448, 0.9606, 0.908], ["Mg", 0.2142, 0.9289, 0.2309], ["O", 0.4354, 0.1585, 0.7305], ["O", 0.3258, 0.8965, 0.3662], ["O", 0.1164, 0.6972, 0.8983], ["O", 0.8622, 0.6387, 0.9832], ["Mg", 0.741, 0.8999, 0.4322], ["Mg", 0.187, 0.5219, 0.8373], ["Mg", 0.1553, 0.8063, 0.457], ["Mg", 0.2655, 0.9929, 0.515], ["O", 0.8085, 0.4112, 0.1054], ["Sc", 0.4498, 0.454, 0.916], ["O", 0.0943, 0.9635, 0.5065], ["O", 0.5397, 0.1735, 0.3603], ["O", 0.4838, 0.5967, 0.8078], ["O", 0.0395, 0.5052, 0.7272], ["Mg", 0.9765, 0.455, 0.0754], ["O", 0.6223, 0.475, 0.5535], ["Mg", 0.3939, 0.3024, 0.3364], ["Mg", 0.9686, 0.7475, 0.2607], ["Sc", 0.9783, 0.0147, 0.3692], ["O", 0.7688, 0.6143, 0.6954], ["O", 0.2547, 0.5862, 0.351], ["O", 0.5935, 0.4595, 0.0323], ["O", 0.3778, 0.2951, 0.974], ["O", 0.3091, 0.5423, 0.9917], ["O", 0.1065, 0.076, 0.2403], ["Mg", 0.9907, 0.4775, 0.5526], ["Mg", 0.8592, 0.4513, 0.2884], ["O", 0.5144, 0.6902, 0.3637], ["O", 0.7075, 0.7424, 0.4915], ["O", 0.1051, 0.209, 0.7887], ["O", 0.9504, 0.7489, 0.7229], ["O", 0.8015, 0.8888, 0.6175], ["O", 0.9783, 0.1372, 0.0063], ["Sc", 0.9971, 0.3526, 0.7924], ["O", 0.3314, 0.4004, 0.7656], ["O", 0.513, 0.4189, 0.3119], ["O", 0.7067, 0.1906, 0.8971], ["Mg", 0.9854, 0.203, 0.1758], ["Mg", 0.1415, 0.4567, 0.2962], ["O", 0.1124, 0.8171, 0.2923], ["O", 0.9264, 0.8315, 0.1127], ["Mg", 0.2398, 0.1688, 0.2229], ["O", 0.7162, 0.576, 0.2555], ["O", 0.0578, 0.6022, 0.1702], ["O", 0.3695, 0.0595, 0.1688], ["O", 0.6693, 0.82, 0.8614], ["Sc", 0.9016, 0.6024, 0.8075], ["Mg", 0.4229, 0.5569, 0.3755], ["Mg", 0.7552, 0.0591, 0.6169], ["O", 0.4345, 0.3394, 0.525], ["Sc", 0.598, 0.3163, 0.4582], ["Mg", 0.3827, 0.7194, 0.7175], ["Mg", 0.2077, 0.6895, 0.2168], ["Mg", 0.0169, 0.7061, 0.0306], ["O", 0.4997, 0.0269, 0.9564], ["O", 0.843, 0.418, 0.8468], ["O", 0.0076, 0.1751, 0.4705], ["Sc", 0.431, 0.7981, 0.4894], ["Mg", 0.5401, 0.7296, 0.9139], ["O", 0.3984, 0.6028, 0.5504], ["O", 0.6376, 0.0295, 0.7317], ["Mg", 0.7184, 0.3607, 0.9444], ["O", 0.0957, 0.4144, 0.952], ["O", 0.7516, 0.3372, 0.361], ["Sc", 0.4511, 0.0264, 0.3421], ["Sc", 0.3568, 0.9524, 0.0017], ["O", 0.3822, 0.81, 0.8835], ["Mg", 0.2763, 0.7105, 0.9637], ["Sc", 0.4718, 0.4721, 0.659], ["O", 0.8717, 0.0968, 0.2312], ["O", 0.6088, 0.9286, 0.3112], ["Sc", 0.2233, 0.5682, 0.5435], ["Sc", 0.64, 0.3799, 0.1925], ["O", 0.0788, 0.6826, 0.5387], ["O", 0.6133, 0.2145, 0.1418], ["Mg", 0.3864, 0.1808, 0.5589], ["Sc", 0.7737, 0.8095, 0.0147], ["Sc", 0.5977, 0.2116, 0.749], ["O", 0.7187, 0.9728, 0.0941], ["O", 0.1384, 0.421, 0.4784], ["O", 0.8948, 0.3588, 0.6161], ["O", 0.7924, 0.0666, 0.4416], ["O", 0.2791, 0.8218, 0.5892]]}, "run_times": ["r²SCAN and HSE06 on the channel in our DFT code, 2 runs (3 to 12 atoms): 17 to 235 s each on 16 vCPUs (AMD EPYC, Intel Xeon).", "melt, quench and vibrations of the glass with PET-MAD, 6 runs (121 atoms): 1,260 to 1,463 s each on 4 vCPUs (Intel Xeon).", "r²SCAN relaxation of the glass in our DFT code, 6 runs (121 atoms): 121 to 938 s each on 16 vCPUs (AMD EPYC).", "levels of the glass in our DFT code, once with HSE06 and twice with dielectric-dependent PBE0, 6 runs (121 atoms): 305 to 726 s each on 16 vCPUs (AMD EPYC, Intel Xeon).", "melt and quench of the film with PET-MAD, 16 runs (177 atoms): 2,925 to 3,679 s each on 4 vCPUs (AMD EPYC).", "relaxation of the sheet on the film with PET-MAD and D3, 16 runs (213 atoms): 441 to 1,087 s each on 4 vCPUs (AMD EPYC, Intel Xeon).", "r²SCAN+rVV10 relaxation of the stack in our DFT code, 16 runs (213 atoms): 95 to 365 s each on 16 vCPUs (AMD EPYC, Intel Xeon)."]}